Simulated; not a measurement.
{"formula": "RhIr5", "space_group": "P4/mmm", "property": "optical response and colour of a metal", "method": {"name": "r²SCAN", "program": "dft", "known_error": "In our tests on 21 metals, its reflectance near 633 nm missed the measured one by 4 percentage points in the median, but by 19 to 28 in copper, TiN and AuAl₂, and in an earlier test by 38 in VN."}, "notes": ["The spectrum is that of independent particles, without local fields or spin–orbit coupling. The free electrons' damping isn't calculated, but taken as 0.1 eV. The transitions between bands are smeared by 0.1 eV, and their lifetimes, which would smooth peaks and dips, are left out.", "A reflectance is a flat surface's at normal incidence, and the colour is that of its mirror reflection in daylight. They and ε are means over polarisations. The film is free-standing and has that mean ε, and the sunlight is AM1.5G. The sphere is far smaller than the wavelength, and a value for a range is a mean over photon energy.", "The lowest plasmon is taken as the first energy at which ε₁ rises through zero with an ε₂ under 2, or under 5 if that zero is sharp."], "values": {"unscreened_plasma_energy_of_free_electrons_eV": 9.66, "least_unscreened_plasma_energy_over_polarisations_eV": 9.18, "polarisation_of_plasmon_and_onset": "none, as they are those of the mean ε", "lowest_plasmon_eV": null, "interband_onset_eV": null, "reflectance_percent": {"450 nm": 76, "550 nm": 75, "633 nm": 75, "650 nm": 76}, "permittivity_at_633_nm": {"ε1": -24, "ε2": 38}, "interband_ε2": {"0.5 eV": 91, "0.75 eV": 65, "1 eV": 47, "1.25 eV": 38, "1.5 eV": 37, "2 eV": 36, "3 eV": 17, "5 eV": 5.5}, "plasmonic_quality_−ε1/ε2_at_633_nm": 0.64, "colour_CIELAB": {"L*": 90, "a*": 0, "b*": -1, "C*": 1}, "sunlight_absorbed_by_an_opaque_piece_percent": 19, "daylight_through_a_10_nm_film_percent": 9, "width_of_hyperbolic_range_eV": 0.0, "absorption_of_a_small_sphere_in_water_um2_per_um3": {"400 to 700 nm": 6.7, "700 to 1350 nm": 1.8}, "mean_interband_ε2_from_800_to_2500_nm": 52}, "structure": {"cell": {"a": 2.713, "c": 11.511}, "sites": [["Rh", "1a", 0, 0, 0], ["Ir", "1d", 0.5, 0.5, 0.5], ["Ir", "2g", 0, 0, 0.3322], ["Ir", "2h", 0.5, 0.5, 0.167]], "relaxed_in": "r²SCAN", "starting_structure": "a calculated one from the Alexandria database"}, "ground_state": {"method": "r²SCAN", "program": "dft", "energy_above_hull_meV_per_atom": 6, "magnetic_order": "none"}, "notes_on_the_results": {"notes": ["The free electrons' plasma energy is 9.66 eV (9.9 across c and 9.2 along c). The mean ε₁ first rises through zero at 8.44 eV, but with an ε₂ of 3.2 that is too damped to count as a plasmon. With such a loss a zero counts only if its width is under a fifth of its energy, and this one's width is 5.32 eV. The mean ε has no plasmon up to 24 eV.", "The mean ε₂ of the transitions between bands is already over 1 at 0.3 eV, the lowest energy that is looked at, so no onset is given.", "The absorption of a small sphere of it in water has no strong, clear peak between 0.5 and 5 eV, but rises to 40 μm² per μm³ by 5 eV. The sphere's plasmon needs ε₁ near −3.5 and a small ε₂."]}, "run_times": {"this_property": ["r²SCAN single point with independent-particle optics (6 atoms, 676 k-points, 338-point k-mesh for the optics, 112 bands, k·p interpolation between the k-points): 96 s on 4 vCPUs (AMD EPYC)."]}}